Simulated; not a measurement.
{"formula": "LaTe", "space_group": "Fm-3m", "property": "the elastic constants, and the bulk, shear and Young's moduli", "method": {"name": "small strains, starting from the crystal as relaxed in LDA", "program": "our DFT code", "run_in": "LDA", "as_run": ["Our DFT code strained the relaxed crystal, in LDA."], "in_general": "The cell is strained slightly along each independent direction, its atoms are relaxed, and the elastic constants are read from the stresses, in the ground state's own method and magnetic order. The moduli are Hill's means for a dense polycrystal at 0 K. They say how a perfect crystal gives at first, and nothing of when it yields or breaks. Our DFT code, VASP or ABINIT gives the forces and stresses, and our own scripts fit the constants to them. Outside our DFT code they also relax the atoms, and they correct VASP's stress for its cutoff."}, "notes": ["Our DFT code strained the relaxed crystal, in LDA."], "caution": "Some of these results are doubtful; see the notes after them.", "structure": {"cell": {"a": 6.344}, "sites": [["La", "4a", 0, 0, 0], ["Te", "4b", 0.5, 0.5, 0.5]], "relaxed_in": "LDA", "starting_structure": "a measured one from the Crystallography Open Database"}, "values": {"bulk_modulus_in_GPa": 66, "shear_modulus_in_GPa": 25, "Young's_modulus_in_GPa": 66}, "notes_on_the_results": {"notes": ["Elastic constants in GPa (atoms relaxed under strains of about 2%): C₁₁ = 173, C₁₂ = 13.0, C₄₄ = 8.2.", "A polycrystal, by Hill's mean: bulk modulus 66.4 GPa, shear modulus 24.9 GPa, Young's modulus 66.4 GPa, Poisson's ratio 0.33. The crystal is so anisotropic that the mean is only a rough guide, since Reuss's and Voigt's bounds put the shear modulus between 12.9 and 37.0 GPa."]}, "run_times": {"this_calculation": ["Our DFT code, LDA relaxation in a fixed cell for the elastic constants, 2 runs (2 atoms, 18×18×18 k-mesh, 1 step): 3 to 5 s each on 16 vCPUs."]}}